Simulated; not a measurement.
{"formula": "BaS3", "space_group": "Aea2", "property": "orbital make-up of the electronic states", "method": {"name": "r²SCAN+rVV10, with Löwdin's projections of the states", "program": "our DFT code", "known_error": "In our tests on 61 crystals, our DFT code and VASP agreed within 0.05 eV on a centre and 1 point on a share nine times in ten, but another choice of orbitals often changes a share by 10 to 60% of itself, and typically moves a centre by 0.1 eV, or by 0.3 for an early metal's d and 0.7 for a metal's p."}, "notes": ["Our DFT code projects the states on free atoms' orbitals, made orthogonal by Löwdin's method, and our own script averages over energy, so counts and shares are approximate.", "A shell's centre is the mean energy of the middle 80% of its filled states, over all its element's atoms, and its marks are the means around their 10% and 90% points. Its count includes its share of the bonds, so a formally empty shell has one too.", "Energies are from the valence-band top, and states are counted down to −17 eV. A shell may have gaps between its marks, so its centre is a mean and needn't be a level. Weight in a distant band can pull a mark far out, and the centre too.", "The shares of the highest filled and the lowest empty state are means over any states that are degenerate with them. Those within 0.3 eV can differ, since a flatter band nearby can outweigh that state.", "The rest of the states lies in shells that aren't named, such as most elements' outer s, or in no orbital, as between the atoms. Most metals' empty p shells aren't projected on, so their neighbours' counts and shares take in part of that weight.", "The empty d shell of Ba is projected on for the shares, and not for the counts.", "The d shell of Ba is wide enough to take in part of the neighbours' states, so its weight in the filled states can be too high.", "These states are calculated without spin–orbit coupling, which would split Ba 5p.", "The remaining notes are on the crystal's structure and ground state.", "The gap in r²SCAN+rVV10 is typically 20 to 30% too narrow, by our tests."], "structure": {"cell": {"a": 6.95, "b": 8.625, "c": 7.421}, "sites": [["Ba", "4a", 0, 0, 0], ["S", "4a", 0, 0, 0.4691], ["S", "8b", 0.1279, 0.1644, 0.6352]], "relaxed_in": "r²SCAN+rVV10", "starting_structure": "a calculated one from the Alexandria database"}, "values": {"filled_shells": {"Ba 5p": {"electrons_per_atom": 6.0, "centre_eV": -12.87, "lower_mark_eV": -13.4, "upper_mark_eV": -12.0}, "S 3p": {"electrons_per_atom": 4.6, "centre_eV": -3.54, "lower_mark_eV": -8.0, "upper_mark_eV": -1.2}}, "shares_within_0.3_eV_of_the_valence_band_top_percent": {"S 3p": 94, "Ba 5d": 4, "the rest": 2}, "shares_within_0.3_eV_of_the_conduction_band_bottom_percent": {"S 3p": 54, "Ba 5d": 25, "the rest": 22}, "shares_of_the_highest_filled_state_percent": {"S 3p": 96, "Ba 5d": 2, "the rest": 2}, "shares_of_the_lowest_empty_state_percent": {"S 3p": 47, "Ba 5d": 29, "the rest": 24}}, "ground_state": {"method": "r²SCAN+rVV10", "program": "our DFT code", "energy_above_hull_meV_per_atom": 54, "magnetic_order": "none"}, "notes_on_the_results": {"notes": ["The highest energy at which Ba 5p holds most of the states is −11.91 eV, and the next band begins 1.20 eV above that.", "The remaining notes are on the crystal's structure and ground state.", "The crystal lies 54 meV per atom above another structure of this formula, one from the Materials Project in space group P-42_1m."]}, "run_times": {"this_property": ["Our DFT code, r²SCAN+rVV10 single point with density of states, 2 runs (8 atoms, 100 k-points, 800-point k-mesh for the density of states): 20 to 22 s each on 16 vCPUs (AMD EPYC).", "Of these, the runs added for the analysis of the shells (methods run: r²SCAN+rVV10) used 5.3 vCPU-minutes.", "Of these, the runs added for the analysis of the band edges (methods run: r²SCAN+rVV10) used 5.9 vCPU-minutes.", "A calculation may also rest on runs that weren't added for it."]}}